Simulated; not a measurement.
{"formula": "CoZrSbO6", "space_group": "P4_2nm", "property": "Mössbauer parameters", "of": {"nucleus": "121Sb"}, "method": {"name": "r²SCAN", "program": "dft", "known_error": "In our tests its isomer shifts missed 16 measured ones by 0.5 mm/s on average, and its quadrupole couplings missed 83 measured ones of various elements, three of them Sb's, by 10% in the median."}, "notes": ["The parameters are for atoms at rest. Velocities are for the γ ray of 37.13 keV. They are calculated without the U, on the structure and in the magnetic order that r²SCAN+U gave. The coupling is eQVzz, for the ground level's tabulated quadrupole moment Q of −543 mb (Stone, IAEA, INDC(NDS)-0833, 2021).", "The hyperfine field rests on the calculated magnetic order, leaves out its orbital and dipolar parts, and isn't given as a value. At Sb in Pd₂MnSb it was 15% too large (Phys. Rev. C 13, OSTI 7362589).", "The isomer shift is against InSb, from the density at the nucleus by a straight line that is fitted to the measured shifts of 16 sites. In our tests that line put InSb itself at +0.47 mm/s, and not at zero. How well it ranks similar crystals hasn't been tested.", "Spin–orbit coupling is left out, which can move the gradients at and beside Sb. In our tests it moved some heavy elements' by next to nothing, and Bi's in Bi₂Se₃ by over half.", "The gradients are those of the magnetic state, whose order, uneven filling of the orbitals or slight distortion can give a site a gradient or an asymmetry that the structure's symmetry forbids.", "The remaining notes are on the crystal's structure and ground state.", "In our tests on oxides, the gap in r²SCAN with a U missed measured ones by 0.5 eV on average, and was about as often too wide as too narrow.", "r²SCAN+U can choose the wrong magnetic order, or give one to a crystal that really has none."], "caution": "The crystal's structure or ground state is in some doubt; see the notes after the results.", "structure": {"cell": {"a": 4.704, "c": 9.405}, "sites": [["Co", "2a", 0, 0, 0], ["Zr", "2a", 0, 0, 0.3307], ["Sb", "2a", 0, 0, 0.6681], ["O", "4c", 0.1878, 0.1878, 0.832], ["O", "4c", 0.2008, 0.2008, 0.5089], ["O", "4c", 0.2029, 0.2029, 0.1654]], "relaxed_in": "r²SCAN+U (U = 2.3 eV on Co)", "starting_structure": "a calculated one from the Alexandria database"}, "values": {"sites": {"Sb": {"isomer_shift_mm_per_s": 8.08, "quadrupole_coupling_mm_per_s": -1.9, "Vzz_1e21_V_per_m2": 4.33, "asymmetry": 0.34, "Vzz_axis": "at right angles to c", "contact_hyperfine_field_T": null}}}, "ground_state": {"method": "r²SCAN+U", "program": "dft", "energy_above_hull_meV_per_atom": 79, "magnetic_order": "antiferromagnetic", "kind_of_order_is_decided_in_this_method": false}, "notes_on_the_results": {"notes": ["At Sb the calculation gives a contact hyperfine field of size 7.3 T.", "By Löwdin's projections, Sb's valence shell holds 0.99 s and 1.75 p electrons, of which the p orbital along the axis of Vzz holds 0.58 electrons, and the two across it 0.59 each on average. These counts move charge from anions to cations, so they compare only between sites with like neighbours, and to about 0.03 electron. In our tests an imbalance of under 0.2 electron followed the gradient poorly. In a few test crystals an s electron was worth about −19 mm/s of shift, and a p electron +1.", "The remaining notes are on the crystal's structure and ground state.", "The electrons with a U may settle in several states, and this is the lowest that a search found in this cell."]}, "run_times": {"this_property": ["r²SCAN single point, 3 runs (36 atoms, spin-polarised): from 46 s (24 k-points) to 2.5 min (90 k-points) on 16 vCPUs (AMD EPYC), summing to 5.7 min.", "r²SCAN single point with electric field gradients (36 atoms, 90 k-points, spin-polarised): 1.9 min on 16 vCPUs (AMD EPYC).", "Together these used 2.0 vCPU-hours."]}}